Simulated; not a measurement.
{"formula": "HfTiO4", "space_group": "P2_12_12", "property": "elastic stiffness", "method": {"name": "r²SCAN, from the stresses under strains of about 1% with the atoms relaxed, at 0 K", "program": "dft", "known_error": "In our tests of r²SCAN on semiconductors and insulators without moments, the bulk modulus was typically 6% from the measured one (167 crystals), and the shear modulus 4%, mostly too high (57)."}, "notes": ["The constants are the independent ones, in Voigt's notation, with x along a and y in the plane of a and b.", "The first three moduli are a polycrystal's, as Hill's means of Reuss's and Voigt's bounds, and they give the sound speeds and the Debye temperature. The hydrostatic bulk modulus is a single crystal's, in the limit of zero pressure. The minimum conductivity is Cahill's estimate of what vibrations alone would carry in the same solid fully disordered, at high temperature, and isn't the crystal's.", "An elastically stable crystal can still have unstable vibrations.", "The values leave out spin–orbit coupling.", "The remaining notes are on the crystal's structure and ground state.", "In a wide-gap oxide of Ti, V, Nb, Ta, Mo or W, the gap in r²SCAN is typically 0 to 15% below the measured edge of absorption, by our tests."], "values": {"bulk_modulus_GPa": 219, "shear_modulus_GPa": 90.4, "young_modulus_GPa": 238, "poisson_ratio": 0.32, "elastically_stable": true, "elastic_constants_GPa": {"C11": 318, "C12": 179, "C13": 185, "C22": 354, "C23": 132, "C33": 312, "C44": 86.2, "C55": 93.1, "C66": 122}, "density_g_per_cm3": 7.15, "hydrostatic_bulk_modulus_GPa": 218, "bulk_modulus_bounds_GPa": [218, 220], "shear_modulus_bounds_GPa": [88.0, 92.9], "universal_anisotropy_index": 0.28, "bulk_over_shear_modulus": 2.42, "young_moduli_along_x_y_z_GPa": [175, 249, 202], "linear_compressibilities_along_x_y_z_per_TPa": [1.22, 1.52, 1.83], "longitudinal_sound_speed_km_per_s": 6.89, "transverse_sound_speed_km_per_s": 3.56, "mean_sound_speed_km_per_s": 3.98, "debye_temperature_K": 529, "minimum_lattice_thermal_conductivity_W_per_m_K": 1.6}, "measured": ["Measured on HfTiO4 (columbite-type (alpha-PbO2), disordered cations, Pbcn): bulk modulus 147 GPa (ceramic, 300 K, high-pressure x-ray diffraction).", "Measured on HfTiO4 (Pbcn): density 7.21 g/cm³."], "structure": {"cell": {"a": 4.707, "b": 5.083, "c": 5.635}, "sites": [["Hf", "2a", 0, 0, 0.0805], ["Ti", "2b", 0, 0.5, 0.4276], ["O", "4c", 0.2192, 0.3393, 0.147], ["O", "4c", 0.2358, 0.8246, 0.3748]], "relaxed_in": "r²SCAN", "starting_structure": "a calculated one from the Materials Project"}, "ground_state": {"method": "r²SCAN", "program": "dft", "energy_above_hull_meV_per_atom": 44, "magnetic_order": "none"}, "notes_on_the_results": {"notes": ["The remaining notes are on the crystal's structure and ground state.", "Another structure of this formula, one from the Materials Project in space group P1, lies 15 meV per atom below the crystal."]}, "run_times": {"this_property": ["r²SCAN relaxation in a fixed cell for the elastic constants, 7 runs (12 atoms, 150 k-points): from 23 s (2 steps) to 2.2 min (6 steps) on 4 vCPUs, summing to 8.8 min."]}}